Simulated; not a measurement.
{"formula": "K2Cd(CN)4", "space_group": "Fd-3m", "property": "relaxed structure and ground state", "method": {"name": "optB86b-vdW", "program": "VASP 6.6.1", "in_general": "The crystal is relaxed with density functional theory in VASP, a plane-wave PAW code, using optB86b-vdW, a nonlocal van der Waals functional, with spin. DFT starts from a learned potential's guess (PET-MAD or PET-OMat) where that lies near the starting structure, and from the starting structure too where the guess goes far. A few collinear magnetic orders are tried wherever a moment survives, and the relaxation keeps the starting symmetry unless such an order lowers it. All this is at 0 K, for perfectly ordered crystals, without zero-point energy, spin–orbit coupling or a Hubbard U. VASP gives the energies, forces and stresses, and our own optimiser moves the atoms and the cell, with the stress corrected for the finite cutoff."}, "values": {"volume_Å3_per_atom": 23.91, "density_g_per_cm3": 1.86, "formation_energy_eV_per_atom": -0.087, "band_gap_eV": 5.94, "least_direct_gap_eV": 6.02, "magnetic_order": "none"}, "structure": {"origin_choice": 2, "cell": {"a": 12.813}, "sites": [["K", "16c", 0, 0, 0], ["Cd", "8b", 0.375, 0.375, 0.375], ["C", "32e", 0.2757, 0.2757, 0.2757], ["N", "32e", 0.223, 0.223, 0.223]], "relaxed_in": "optB86b-vdW", "starting_structure": "a calculated one from the Materials Project", "before_relaxation": {"space_group": "Fd-3m", "origin_choice": 2, "cell": {"a": 13.063}, "sites": [["K", "16c", 0, 0, 0], ["Cd", "8b", 0.375, 0.375, 0.375], ["C", "32e", 0.2767, 0.2767, 0.2767], ["N", "32e", 0.2249, 0.2249, 0.2249]]}}, "notes_on_the_results": {"notes": ["Relaxed K₂Cd(CN)₄: space group Fd-3m, 22 atoms in the primitive cell, 23.91 Å³ per atom, 1.86 g/cm³", "Neighbours: K has 6 N at 2.90 Å [KN₆ octahedron, angles 76 to 104°]. Cd has 4 C at 2.20 Å [CdC₄ tetrahedron]. C has 1 N at 1.17 Å and 1 Cd at 2.20 Å (N–C–Cd 180°). N has 1 C at 1.17 Å and 3 K at 2.90 Å.", "Formation energy: −0.087 eV per atom, from bcc K (space group Im-3m), hcp Cd (space group P6_3/mmc), graphite (space group P6_3/mmc) and N₂ molecules.", "Magnetism: no moments survive from a start with parallel spins.", "Band gap (optB86b-vdW): 5.94 eV, indirect, from X to Γ. The least direct gap is 6.02 eV, at X."]}, "run_times": {"this_calculation": ["The learned potential PET-MAD, first guess at the structure, which DFT may not use (22 atoms): 13 s on 4 vCPUs (AMD EPYC).", "VASP, optB86b-vdW single point, 2 runs (22 atoms): 65 s (2×2×2 k-mesh, spin-polarised, light settings) and 3.0 min (4×4×4 k-mesh) on 32 vCPUs.", "The learned potential PET-OMat, finite-difference Hessian to precondition DFT's relaxation (22 atoms): 10 s on 4 vCPUs (AMD EPYC).", "VASP, optB86b-vdW relaxation (22 atoms, 2×2×2 k-mesh, 4 steps): 3.5 min on 32 vCPUs (Intel Xeon).", "VASP, optB86b-vdW single point with band energies (22 atoms, 16 k-points, bands at 46 k-points): 2.5 min on 32 vCPUs (AMD EPYC).", "Together these used 5.5 vCPU-hours."]}}